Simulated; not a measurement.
{"formula": "CuH", "space_group": "P6_3mc", "property": "the elastic constants, and the bulk, shear and Young's moduli", "method": {"name": "small strains, starting from the crystal as relaxed in LAK", "program": "VASP 6.6.1", "run_in": "LAK", "as_run": ["VASP strained the relaxed crystal, in LAK."], "in_general": "The cell is strained slightly along each independent direction, its atoms are relaxed, and the elastic constants are read from the stresses, in the ground state's own method and magnetic order. The moduli are Hill's means for a dense polycrystal at 0 K. They say how a perfect crystal gives at first, and nothing of when it yields or breaks. Our DFT code, VASP or ABINIT gives the forces and stresses, and our own scripts fit the constants to them. Outside our DFT code they also relax the atoms, and they correct VASP's stress for its cutoff."}, "notes": ["VASP strained the relaxed crystal, in LAK."], "structure": {"cell": {"a": 2.89, "c": 4.648}, "sites": [["Cu", "2b", "1/3", "2/3", 0], ["H", "2b", "1/3", "2/3", 0.378]], "relaxed_in": "LAK", "starting_structure": "a measured one from the Crystallography Open Database"}, "values": {"bulk_modulus_in_GPa": 97, "shear_modulus_in_GPa": 32, "Young's_modulus_in_GPa": 87}, "notes_on_the_results": {"notes": ["Elastic constants in GPa (atoms relaxed under strains of about 1%, x along a and y in the plane of a and b): C₁₁ = 130, C₁₂ = 72.9, C₁₃ = 79.4, C₃₃ = 158, C₄₄ = 35.1.", "A polycrystal, by Hill's mean: bulk modulus 97.4 GPa, shear modulus 32.1 GPa, Young's modulus 86.7 GPa, Poisson's ratio 0.35."]}, "run_times": {"this_calculation": ["The learned potential PET-OMat, finite-difference Hessian to precondition DFT's relaxation, 5 runs (4 atoms): 10 to 11 s each on 4 vCPUs, summing to 52 s.", "VASP, LAK relaxation in a fixed cell for the elastic constants, 3 runs (4 atoms, 1,764 k-points, 3 steps): 2.0 to 2.6 min each on 4 vCPUs (AMD EPYC), summing to 6.6 min.", "VASP, LAK relaxation in a fixed cell for the elastic constants, 2 runs (4 atoms, 1,764 k-points): 3.4 min (7 steps) and 4.7 min (8 steps) on 16 vCPUs (AMD EPYC).", "Together these used 2.7 vCPU-hours."]}}